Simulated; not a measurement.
{"formula": "Li6O(PO4)Br", "space_group": "F-43m", "property": "Raman spectrum", "method": {"name": "harmonic modes at Γ, from force constants, Born charges and Raman tensors by perturbation theory in r²SCAN, with Placzek's formula for a powder's areas at 532 nm and 300 K, off resonance", "program": "The DFT code, with our own scripts for the modes, their symmetries and their areas", "known_error": "In our tests on 40 insulators, half of 110 measured Raman lines were met within 1.4%, and nine in ten within 7%; the line of largest area was the one that is measured strongest in 8 of 10 crystals (whose spectra we took from memory), and no efficiency was set against a measured one."}, "notes": ["Strongest means of largest area. Widths aren't calculated, and a narrow line may stand taller.", "Only a few kinds of bond are examined in naming a mode's motion, so it may also stretch others.", "Stability away from Γ wasn't calculated.", "The remaining notes are on the crystal's structure and ground state.", "The gap in r²SCAN is typically 20 to 30% too narrow, by our tests."], "structure": {"cell": {"a": 8.271}, "sites": [["Li", "24f", 0.2329, 0, 0], ["P", "4c", 0.25, 0.25, 0.25], ["O", "4a", 0, 0, 0], ["O", "16e", 0.3579, 0.3579, 0.3579], ["Br", "4d", 0.75, 0.75, 0.75]], "relaxed_in": "r²SCAN", "starting_structure": "a calculated one from the Materials Project"}, "values": {"lines_allowed_by_symmetry": 11, "strongest_line_cm-1": 932, "strongest_line_percent_of_area": 54, "strongest_line_efficiency_1e-9_per_cm_per_sr": 35, "total_efficiency_1e-9_per_cm_per_sr": 66, "lines": [{"frequency_cm-1": 109, "symmetry": "T2", "area_percent_of_strongest": 18, "kinetic_energy_and_motion": "Br 63%, Li 19%"}, {"frequency_cm-1": 228, "symmetry": "T2", "area_percent_of_strongest": 4, "kinetic_energy_and_motion": "Li 53%, O 28%, P 17%"}, {"frequency_cm-1": 363, "symmetry": "T2", "area_percent_of_strongest": "<1", "kinetic_energy_and_motion": "Li 50%, O 47%"}, {"frequency_cm-1": 368, "symmetry": "E", "area_percent_of_strongest": 17, "kinetic_energy_and_motion": "Li 78%, O 22%"}, {"frequency_cm-1": 489, "symmetry": "T2", "area_percent_of_strongest": 3, "kinetic_energy_and_motion": "Li 56%, O 40%"}, {"frequency_cm-1": 498, "symmetry": "E", "area_percent_of_strongest": "<1", "kinetic_energy_and_motion": "O 78%, Li 22%; bends PO₄ groups"}, {"frequency_cm-1": 506, "symmetry": "T2", "area_percent_of_strongest": 2, "kinetic_energy_and_motion": "Li 68%, O 31%"}, {"frequency_cm-1": 598, "symmetry": "A1", "area_percent_of_strongest": 25, "kinetic_energy_and_motion": "Li 100%"}, {"frequency_cm-1": 624, "symmetry": "T2", "area_percent_of_strongest": "<1", "kinetic_energy_and_motion": "O 52%, Li 35%; bends PO₄ groups"}, {"frequency_cm-1": 932, "symmetry": "A1", "area_percent_of_strongest": 100, "kinetic_energy_and_motion": "O 100%; stretches P–O symmetrically"}, {"frequency_cm-1": 1033, "symmetry": "T2", "area_percent_of_strongest": 16, "kinetic_energy_and_motion": "O 54%, P 45%; stretches P–O antisymmetrically"}], "optical_modes_by_where_symmetry_allows_them": {"Raman": "2A1 + 2E", "Raman and infrared": "7T2", "neither Raman nor infrared": "3T1"}, "mean_electronic_permittivity": 2.73}, "ground_state": {"method": "r²SCAN", "program": "dft", "energy_above_hull_meV_per_atom": 0, "magnetic_order": "none"}, "notes_on_the_results": {"notes": ["In the vibration at 932 cm⁻¹, with the largest move of an atom taken as 0.1 Å, the first-order changes of length include +0.10 Å for P–O (1.55 Å long) and −0.04 to 0.00 Å for Li–O (1.93 to 1.96 Å long, and changing most at 1.96).", "For the three strongest lines, the sites with at least 15% of the kinetic energy are: O2 (100%) in the A1 line at 932 cm⁻¹; Li (100%) in the A1 line at 598 cm⁻¹; Br (63%) and Li (19%) in the T2 line at 109 cm⁻¹. An element's sites are numbered in the structure's order.", "Polar modes are given at their transverse frequencies, with only the Raman area that is scattered within about 15 cm⁻¹ of those. Their longitudinal and oblique waves scatter at other frequencies, up to 1084 cm⁻¹, and are left out of the lines, the total and the shares."]}, "run_times": {"this_property": ["r²SCAN DFPT Γ-point phonons, permittivity and Born charges with their ground state (13 atoms, 4×4×4 k-mesh, further k-points of its own for the field's response): 43 s on 4 vCPUs (AMD EPYC).", "r²SCAN DFPT Raman tensors and χ⁽²⁾ with their ground state (13 atoms, 3×3×3 k-mesh, 4×4×4 k-mesh for the density and further k-points of its own for the field's response): 12 s on 16 vCPUs (AMD EPYC).", "Together these used 6.1 vCPU-minutes."]}}